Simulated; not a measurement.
{"formula": "Co7Ir", "space_group": "Fm-3m", "property": "thermal expansion", "method": {"name": "the quasi-harmonic approximation to first order (Grüneisen's relation), by finite displacements in r²SCAN", "program": "The DFT code for the forces and stresses, with our own scripts for the phonons and their sums", "known_error": "In our test of r²SCAN on 24 metals, mostly elements, the mean coefficient near 300 K was typically 10% from the measured one, and nine in ten were within 27%."}, "notes": ["The phonons are frozen waves at 3 special wavevectors, in supercells of up to 32 atoms, with the crystal pulled and pushed by up to 0.8%.", "The modes and the stiffness are kept as at 0 K, so above 300 K a real crystal's coefficient usually rises further than these do.", "The full quasi-harmonic approximation, which lets the crystal soften as it swells and here, as a simplification, takes each frequency as a straight line in the strain, is no surer than the first order.", "The listed modes are at the volume of 0 K, and their Grüneisen parameters are for pressure from all sides. A single mode's is less sure than a group's, above all at a low frequency.", "Left out are defects, melting and other changes of phase, and any anharmonicity beyond the modes' shift with strain.", "The spins are held in their order of 0 K at every temperature, so the change of volume as that order is lost, as in Invar, is left out too, as is their heat capacity.", "In our test the first-order coefficient in plain r²SCAN was 15% too low for Ti, and 11% for Cu.", "In our test of r²SCAN on magnetic metals, the mean coefficient was 1% too high for Fe, 18% too high for Co, 19% too low for Ni (against values from memory), and 2.4 times the measured one for Cr, which is near its Néel point.", "A mean coefficient is over the directions, and at one temperature unless a range is named. The bulk moduli are Reuss's bound. Those at 0 and 300 K are the static lattice's at those temperatures' volumes, so they have only the softening that comes from swelling. The modes are grouped by frequency, and their Grüneisen parameters are weighted by heat capacity. Those, the thermal pressures and any compliances are at the volume of 0 K with zero-point motion, and the mean coefficient is the thermal pressure over three times the modulus there.", "Wavevectors q are in the reciprocal axes of the conventional cell.", "The values leave out spin–orbit coupling.", "The remaining notes are on the crystal's structure and ground state.", "r²SCAN puts the magnetic metals Cr, Fe and Co too low in energy beside many of their compounds, so one that has been made can seem unstable, most of all where that element is among its competing phases.", "The magnetic orders were compared without spin–orbit coupling, which is strong on Ir, and can change which is lowest.", "r²SCAN can give a metal moments that are too large, or that the real one lacks, and can choose the wrong order."], "values": {"mean_linear_expansion_at_300_K_1e-6_per_K": 7.8, "mean_linear_expansion_by_temperature_1e-6_per_K": {"100 K": 4.5, "200 K": 7.1, "300 K": 7.8, "400 K": 8.0, "500 K": 8.1, "700 K": 8.1, "1000 K": 8.0, "1300 K": 7.8}, "mean_linear_expansion_from_300_to_1000_K_1e-6_per_K": 8.0, "fully_quasi_harmonic_expansion_at_300_K_1e-6_per_K": 8.0, "electrons_part_of_expansion_1e-6_per_K": -0.2, "mean_gruneisen_parameter_at_300_K": 1.42, "mean_frequency_by_third_of_the_modes_cm-1": {"lowest": 130, "middle": 192, "highest": 251}, "gruneisen_parameter_by_third_of_the_modes": {"lowest": 1.2, "middle": 1.5, "highest": 1.8}, "part_of_mean_expansion_by_third_of_the_modes_1e-6_per_K": {"lowest": 2.3, "middle": 2.6, "highest": 3.0}, "thermal_pressure_at_300_K_MPa_per_K": 4.9, "zero_point_swelling_percent_of_volume": 0.37, "volume_at_300_K_Å3_per_atom": 11.61, "density_at_300_K_g_per_cm3": 10.82, "static_bulk_modulus_GPa": 211, "bulk_modulus_at_0_K_GPa": 208, "bulk_modulus_at_300_K_GPa": 205, "heat_capacity_at_constant_pressure_at_300_K_J_per_K_mol_atoms": 23.9, "specific_heat_at_300_K_J_per_g_K": 0.316, "electrons_part_of_heat_capacity_J_per_K_mol_atoms": 0.5, "calculated_wavevectors": [{"at": "q = (1/2, 0, 0)", "percent_of_zone": 25.0, "modes_as_cm-1_and_gruneisen_parameter": [[83, 1.2], [83, 1.2], [111, 1.9], [121, 1.0], [121, 1.0], [137, 1.0], [138, 1.3], [154, 1.2], [161, 1.1], [164, 1.0], [164, 1.0], [182, 1.41], [182, 1.41], [189, 1.44], [224, 1.9], [224, 1.9], [229, 1.76], [231, 1.84], [240, 1.57], [240, 1.57], [242, 1.81], [274, 1.85], [274, 1.85], [279, 1.85]]}, {"at": "q = (1/2, 1/2, 0)", "percent_of_zone": 50.0, "modes_as_cm-1_and_gruneisen_parameter": [[74, 1.1], [114, 1.4], [122, 1.0], [132, 1.2], [138, 1.5], [147, 1.1], [152, 1.1], [161, 1.4], [166, 1.0], [174, 1.26], [178, 1.54], [184, 1.47], [189, 1.25], [207, 1.56], [216, 1.86], [226, 1.72], [231, 1.8], [233, 1.73], [234, 1.83], [240, 1.68], [254, 1.84], [271, 1.85], [272, 1.83], [276, 1.86]]}, {"at": "W", "percent_of_zone": 25.0, "modes_as_cm-1_and_gruneisen_parameter": [[117, 1.3], [129, 1.4], [129, 1.4], [141, 1.0], [150, 1.3], [150, 1.3], [164, 1.2], [171, 1.2], [171, 1.2], [173, 0.99], [180, 1.45], [208, 1.92], [211, 1.86], [211, 1.86], [213, 1.46], [218, 1.67], [224, 1.63], [224, 1.63], [244, 1.76], [257, 1.78], [257, 1.83], [257, 1.83], [267, 1.85], [277, 1.8]]}]}, "structure": {"cell": {"a": 7.168}, "sites": [["Co", "4a", 0, 0, 0], ["Co", "24d", 0, 0.25, 0.25], ["Ir", "4b", 0.5, 0.5, 0.5]], "relaxed_in": "r²SCAN", "starting_structure": "a calculated one from the Alexandria database"}, "ground_state": {"method": "r²SCAN", "program": "dft", "energy_above_hull_meV_per_atom": 12, "magnetic_order": "ferromagnetic"}, "notes_on_the_results": {"notes": ["As a check, a set that samples the zone more coarsely (one special wavevector, in a supercell of 16 atoms) gives a mean coefficient of 7.5 × 10⁻⁶/K and a mean Grüneisen parameter of 1.38, both at 300 K. Both sets were chosen by the learned potential PET-OMat, which gives 17.4 × 10⁻⁶/K for the mean coefficient at 300 K, on a structure that the potential relaxed and DFT didn't.", "In the coarser set of wavevectors, the Grüneisen parameters of the groups of modes differ by up to 0.12, and their mean frequencies by up to 3%.", "No mode at these wavevectors has a negative Grüneisen parameter.", "In DFT the crystal has no imaginary mode at the wavevectors that were calculated for these numbers, near the volume that zero-point motion gives it. The electrons are smeared by 0.25 eV, which can hide an instability that comes from states near the Fermi level. The crystal is stable throughout the zone in the learned potential PET-OMat, on a structure that the potential relaxed and DFT didn't.", "A separate calculation of its harmonic spectrum, by frozen waves, found no imaginary mode at its own wavevectors."]}, "run_times": {"this_property": ["The learned potential PET-OMat, relaxation, and quasi-harmonic phonons in supercells (8-atom unit cell): 50 s on 4 vCPUs (AMD EPYC).", "r²SCAN single point, 6 runs (8 atoms, 1,024 k-points, spin-polarised): 36 to 40 s each on 4 vCPUs (Intel Xeon), summing to 3.8 min.", "r²SCAN single point, 24 runs (spin-polarised): from 76 s (16 atoms, 168 k-points) to 10 min (32 atoms, 96 k-points) on 16 vCPUs (Intel Xeon), summing to 2.0 h.", "Together these used 32 vCPU-hours."]}}